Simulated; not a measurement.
{"formula": "KPdRhF6", "space_group": "Imma", "property": "magnetic ground state among collinear orders", "method": {"name": "r²SCAN", "program": "dft", "known_error": "On insulators without a U in our tests, it told rightly whether a magnet has a net moment or is an antiferromagnet in 124 of 135, missed measured ordered moments by 0.4 μB on average, and gave an order to 9 of 22 that really have none. Its competing phases and elements may have used any of our builds. Put on one zero, their energies agreed within 0.13 meV per atom in nine of ten, but about one magnetic run in fifty ended in another state."}, "notes": ["The moments are spins alone, and a site's is that within a sphere whose radius is about 0.4 of its atom's shortest bond.", "A label such as F3 counts that element's sites, in the structure's order."], "caution": "Some of these results are doubtful; see the notes after them.", "values": {"magnetic_order": "antiferromagnetic", "kind_of_order_is_decided_in_this_method": true, "net_moment_μB_per_formula_unit": 0.0, "site_moments_μB": {"Pd": [1.36, -1.36], "F3": [0.07, -0.07]}, "list_of_orders": [{"order": "the ground state's order (spins opposed in all of the Pd–Pd pairs at 3.64 Å, all at 6.48 Å and none at 7.46 Å)", "energy_meV_per_magnetic_atom": -0.2}, {"order": "parallel spins", "energy_meV_per_magnetic_atom": 0}, {"order": "spins opposed in none of the Pd–Pd pairs at 3.64 Å, 1/4 at 6.48 Å and half at 7.46 Å", "energy_meV_per_magnetic_atom": 1.2}, {"order": "spins opposed in none of the Pd–Pd pairs at 3.64 Å, half at 6.48 Å and all at 7.46 Å", "energy_meV_per_magnetic_atom": 2.3}]}, "structure": {"cell": {"a": 7.331, "b": 7.452, "c": 10.579}, "sites": [["K", "4e", 0, 0.25, 0.6087], ["Pd", "4c", 0.25, 0.25, 0.25], ["Rh", "4a", 0, 0, 0], ["F", "4e", 0, 0.25, 0.3534], ["F", "4e", 0, 0.25, 0.9366], ["F", "16j", 0.1978, 0.0251, 0.125]], "relaxed_in": "r²SCAN", "starting_structure": "a calculated one from the Alexandria database"}, "ground_state": {"method": "r²SCAN", "program": "dft", "energy_above_hull_meV_per_atom": 29}, "notes_on_the_results": {"notes": ["By their coarse meshes of k-points, the list's energies can be several meV off.", "Spins are opposed in all of the Pd–Pd pairs at 3.67 Å. The spins form alternating (101) layers, 3.0 Å apart.", "This is the lowest state found from ten collinear starts. The list's distances and energies, per Pd, are from rougher runs with fewer k-points, on the structure relaxed from parallel spins. With the two compared states relaxed and with the full k-points, this state lies 1.1 meV per Pd below parallel spins. The list leaves out further states, from +2.6 up.", "Without a U, the gap in r²SCAN of a compound with moments on an open d shell can be several times too narrow."]}}